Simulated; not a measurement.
{"formula": "Er2Ni12P7", "space_group": "P-6", "property": "Bader charges", "method": {"name": "r²SCAN, with Bader's analysis of the density", "program": "our DFT code", "known_error": "In our tests on ten compounds of lanthanides with 4f in the core, our DFT code's charge on the lanthanide was 0.03 to 0.08 e higher than VASP's, and no other element's differed by more."}, "notes": ["Sites are numbered by element in the order of the structure's list, and are given only where an element's atoms differ by 0.05 e or more.", "A Bader charge is not an oxidation state: in a salt it's usually smaller, and in an alloy it also counts how the atoms share the space.", "Our own script averages the atoms' charges, and gives any maximum of the density on a bond between two like atoms of a non-metal or metalloid to those atoms.", "Electrons between the atoms, as in an electride, count as an atom's unless the density has a maximum there.", "The remaining notes are on the crystal's structure and ground state.", "Er is calculated as trivalent, with its 4f electrons held in the core, so their moment and levels are left out. Its PAW file is pslibrary's, regenerated with an added f projector that was set by agreement with VASP."], "values": {"mean_charges_e": {"Er": 1.65, "Ni": 0.1, "P": -0.65}, "charges_of_unlike_sites_e": {"Ni1": 0.01, "Ni2": 0.08, "Ni3": 0.01, "Ni4": 0.31, "P1": -0.37, "P2": -0.67, "P3": -0.71}, "mean_basin_volumes_Å3": {"Er": 13.7, "Ni": 10.5, "P": 14.3}}, "structure": {"cell": {"a": 8.958, "c": 3.65}, "sites": [["Er", "1a", 0, 0, 0], ["Er", "1d", "1/3", "2/3", 0.5], ["Ni", "3j", 0.1005, 0.3952, 0], ["Ni", "3j", 0.3921, 0.2109, 0], ["Ni", "3k", 0.0481, 0.7649, 0.5], ["Ni", "3k", 0.5455, 0.1186, 0.5], ["P", "1e", "2/3", "1/3", 0], ["P", "3j", 0.0748, 0.6289, 0], ["P", "3k", 0.2616, 0.0388, 0.5]], "relaxed_in": "r²SCAN", "starting_structure": "a calculated one from the Materials Project"}, "ground_state": {"method": "r²SCAN", "program": "our DFT code", "energy_above_hull_meV_per_atom": 0, "magnetic_order_without_4f_moments": "none"}, "run_times": {"this_property": ["Our DFT code, r²SCAN single point with Bader charges (21 atoms, 504 k-points): 63 s on 16 vCPUs (AMD EPYC)."]}}